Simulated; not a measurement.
{"formula": "ZnB12O14(OH)10", "space_group": "P2_1/c", "property": "an insulator's quasiparticle gap, as photoemission measures it", "method": {"name": "a repeat of G₀W₀, starting from the crystal as relaxed in r²SCAN+rVV10", "program": "VASP 6.6.1", "settings": {"start": "r²SCAN"}, "as_run": ["VASP couldn't repeat G₀W₀ from r²SCAN. Its runs for the basis gave no result. GW on this cell needed more memory than we give it."], "the_first_calculation_in_general": "One step of many-body perturbation theory corrects a starting functional's band edges for screened exchange and correlation. Excitons, phonons and spin–orbit coupling, which usually lower absorption edges, are left out. Started from r²SCAN it averaged 0.1 eV above 24 simple solids' measured gaps, and started from HSE06 0.3, scattering by 0.2. From r²SCAN, shallow filled d levels left gaps too narrow, by 1.4 eV in CuCl and 0.5 in ZnO, probably partly because our basis is incomplete. Our DFT code calculates the quasiparticle levels. Our own scripts extrapolate them in plane waves and k-points, interpolate the corrections onto the crystal's denser bands, and for heavy atoms may estimate spin–orbit coupling from its effect in r²SCAN."}, "structure": {"cell": {"a": 11.416, "b": 8.519, "c": 8.615, "beta": 102.65}, "sites": [["Zn", "2a", 0, 0, 0], ["H", "4e", 0.1827, 0.117, 0.3492], ["H", "4e", 0.2093, 0.6421, 0.5066], ["H", "4e", 0.2659, 0.5925, 0.0693], ["H", "4e", 0.3235, 0.2252, 0.7043], ["H", "4e", 0.41, 0.0988, 0.9317], ["B", "4e", 0.0201, 0.247, 0.7511], ["B", "4e", 0.0861, 0.5184, 0.2037], ["B", "4e", 0.1471, 0.2039, 0.557], ["B", "4e", 0.2825, 0.0396, 0.14], ["B", "4e", 0.3512, 0.6011, 0.897], ["B", "4e", 0.4745, 0.5987, 0.7077], ["O", "4e", 0.0106, 0.0775, 0.7678], ["O", "4e", 0.0495, 0.2133, 0.1], ["O", "4e", 0.0842, 0.6762, 0.222], ["O", "4e", 0.1309, 0.202, 0.3812], ["O", "4e", 0.1606, 0.455, 0.116], ["O", "4e", 0.1864, 0.5353, 0.5252], ["O", "4e", 0.2653, 0.2142, 0.1194], ["O", "4e", 0.2751, 0.0033, 0.3042], ["O", "4e", 0.3293, 0.6539, 0.0373], ["O", "4e", 0.3985, 0.0006, 0.1103], ["O", "4e", 0.4196, 0.1422, 0.8295], ["O", "4e", 0.4514, 0.8464, 0.3483]], "relaxed_in": "r²SCAN+rVV10", "starting_structure": "a measured one from the Crystallography Open Database"}, "values": {}, "notes_on_the_results": {"notes": ["VASP couldn't repeat G₀W₀ from r²SCAN. Its runs for the basis gave no result. GW on this cell needed more memory than we give it.", "On its main run's k-points VASP gives 9.11 eV and our DFT code 9.14. VASP's figure is set aside, since the two codes' PAW files differ in so small a basis."]}, "run_times": {"this_calculation": ["VASP, G₀W₀@r²SCAN quasiparticle energies with their ground state, 2 runs (94 atoms, 1 k-point): 32 min (2,220 bands, 105 eV screening cutoff) and 45 min (2,040 bands, 100 eV screening cutoff) on 60 vCPUs (AMD EPYC).", "VASP, G₀W₀@r²SCAN quasiparticle energies with their ground state, out of memory (94 atoms, 1 k-point, 165 eV screening cutoff): 3.7 min on 60 vCPUs (AMD EPYC).", "Together these used 81 vCPU-hours."]}}